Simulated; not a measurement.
{"formula": "ScInTe2", "space_group": "R3m", "property": "surface energy and work function", "of": {"face": "(0 1 -1 2)", "terminations": ["half a plane of In, with Te at 1.63 Å beneath it as cut", "half a plane of In, with Te at 0.48 Å beneath it as cut"]}, "method": {"name": "r²SCAN+rVV10 on a slab", "program": "dft", "known_error": "In our r²SCAN tests, work functions were 0.2 eV too low on average and up to 0.7 (37 faces of 16 crystals), and five elements' mean surface energies within 21% of measurement; compounds' are untested."}, "notes": ["The surface stress is rough: in our test on one face of a metal, it went from 0.8 to 1.9 N/m with the mesh and the thickness.", "The cut leaves half of one plane on each side, and a face that ends in a whole plane can have very different values.", "The slab's two sides differ, so its energy and stress are their means, and any pair of numbers is in the order of the terminations.", "The slab is bare and stoichiometric. A learned potential (PET-OMat) chose its cut and starting positions, from which r²SCAN+rVV10 relaxed it, with its middle held. A reconstruction may have been missed, and no other thickness was tried.", "The values leave out spin–orbit coupling."], "values": {"mean_surface_energy_J_per_m2": 0.52, "work_function_eV": [4.23, 4.52], "mean_tensile_surface_stress_averaged_over_directions_N_per_m": 0.6, "outer_atoms_move_out_from_slab_middle_A": [{"In": -0.2}, {"In": 0.18}]}, "structure": {"cell": {"a": 4.157, "c": 24.347}, "sites": [["Sc", "3a", 0, 0, 0], ["In", "3a", 0, 0, 0.1675], ["Te", "3a", 0, 0, 0.4033], ["Te", "3a", 0, 0, 0.5979]], "relaxed_in": "r²SCAN+rVV10", "starting_structure": "a calculated one from the Alexandria database", "slab": {"atoms": 40, "thickness_A": 17.3, "surface_cell": {"a": 4.16, "b": 16.93, "gamma": 90.0}}}, "ground_state": {"method": "r²SCAN+rVV10", "program": "dft", "energy_above_hull_meV_per_atom": 35, "magnetic_order": "none"}, "notes_on_the_results": {"notes": ["The cut breaks 8.5 In–Te (3.37 Å) and 5.7 Sc–Te (2.93 to 2.94 Å) bonds per nm², for the two new faces together.", "Another cut of this face gives 0.51 J/m², as the mean of its two sides.", "The remaining notes are on the crystal's structure and ground state.", "Another structure of this formula, one built by analogy with a form of TlScTe₂, in space group R-3m, lies 14 meV per atom below the crystal."]}, "run_times": {"this_property": ["The learned potential PET-OMat, first guess at the structure, which DFT may not use (4 atoms): 8 s on 4 vCPUs (AMD EPYC).", "The learned potential PET-OMat, screening and relaxations of candidate slabs, 3 runs (at most 112 atoms): from 35 s (1 face) to 96 s (12 faces) on 16 vCPUs (Intel Xeon), summing to 3.0 min.", "r²SCAN+rVV10 relaxation in a fixed cell, 4 runs (cell with vacuum): from 29 s (16 atoms, 45 k-points, 4 steps) to 2.2 min (40 atoms, 27 k-points, 5 steps) on 16 vCPUs (Intel Xeon), summing to 6.2 min.", "r²SCAN+rVV10 single point, 6 runs: from 35 s (16 atoms, 91 k-points, cell with vacuum) to 1.8 min (8 atoms, 988 k-points) on 16 vCPUs, summing to 7.2 min.", "r²SCAN+rVV10 single point, 2 runs (4 atoms, 1,729 k-points): 97 to 98 s each on 4 vCPUs (Intel Xeon).", "r²SCAN+rVV10 single point with band energies, 2 runs (16 atoms, cell with vacuum): 45 s (104 k-points, bands at 26 k-points) and 2.1 min (91 k-points, bands at 32 k-points) on 16 vCPUs (Intel Xeon).", "Together these used 5.3 vCPU-hours.", "These runs were for 4 cuts of its faces together."]}}